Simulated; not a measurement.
{"formula": "BaCa2Ga2Al2", "space_group": "R-3m", "property": "optical response and colour of a metal", "method": {"name": "r²SCAN", "program": "dft", "known_error": "In our tests on 21 metals, its reflectance near 633 nm missed the measured one by 4 percentage points in the median, but by 19 to 28 in copper, TiN and AuAl₂, and in an earlier test by 38 in VN."}, "notes": ["The spectrum is that of independent particles, without local fields or spin–orbit coupling. The free electrons' damping isn't calculated, but taken as 0.1 eV. The transitions between bands are smeared by 0.1 eV, and their lifetimes, which would smooth peaks and dips, are left out.", "A reflectance is a flat surface's at normal incidence, and the colour is that of its mirror reflection in daylight. They and ε are means over polarisations. The film is free-standing and has that mean ε, and the sunlight is AM1.5G. The sphere is far smaller than the wavelength, and a value for a range is a mean over photon energy. The dip is the lowest clear local minimum from 390 to 750 nm, and its place is only rough.", "The lowest plasmon is taken as the first energy at which ε₁ rises through zero with an ε₂ under 2, or under 5 if that zero is sharp. The strongest peak of energy loss can lie far higher. Over 8 eV ε₁ often grazes zero, so the plasmon can be many eV wide, and another zero could have counted. Its energy hasn't been tested against measurement."], "structure": {"cell": {"a": 4.563, "c": 31.697}, "sites": [["Ba", "3a", 0, 0, 0], ["Ca", "6c", 0, 0, 0.1327], ["Ga", "6c", 0, 0, 0.2476], ["Al", "6c", 0, 0, 0.4121]], "relaxed_in": "r²SCAN", "starting_structure": "a calculated one from the Alexandria database"}, "values": {"unscreened_plasma_energy_of_free_electrons_eV": 2.92, "least_unscreened_plasma_energy_over_polarisations_eV": 2.27, "polarisation_of_plasmon_and_onset": "across c", "lowest_plasmon_eV": 11.27, "interband_onset_eV": null, "reflectance_percent": {"450 nm": 55, "550 nm": 57, "633 nm": 56, "650 nm": 55}, "permittivity_at_633_nm": {"ε1": 9.4, "ε2": 31}, "dip_in_reflectance": {"wavelength_nm": 410, "reflectance_percent": 50}, "interband_ε2": {"0.5 eV": 11, "0.75 eV": 6.8, "1 eV": 6.3, "1.25 eV": 7.3, "1.5 eV": 13, "2 eV": 30, "3 eV": 12, "5 eV": 5.4}, "colour_CIELAB": {"L*": 80, "a*": -2, "b*": 2, "C*": 3}, "sunlight_absorbed_by_an_opaque_piece_percent": 51, "daylight_through_a_10_nm_film_percent": 18, "width_of_hyperbolic_range_eV": 0.0, "absorption_of_a_small_sphere_in_water_um2_per_um3": {"400 to 700 nm": 14, "700 to 1350 nm": 3.3}, "mean_interband_ε2_from_800_to_2500_nm": 8.3}, "ground_state": {"method": "r²SCAN", "program": "dft", "energy_above_hull_meV_per_atom": 66, "magnetic_order": "none"}, "notes_on_the_results": {"notes": ["The free electrons' plasma energy is 2.92 eV (3.2 across c and 2.3 along c). The plasmon is given for light polarised across c, where the crystal conducts best. That polarisation's ε₁ first rises through zero at 0.79 eV, but with an ε₂ of 7.5 that is too damped to count as a plasmon. The lowest zero that is sharp, or has little loss, is the plasmon at 11.27 eV.", "Up to 8 eV, the mean ε₂ of the transitions between bands has a local peak of 31 at 2.0 eV. For light polarised across c, the ε₂ of the transitions between bands is already over 1 at 0.3 eV, the lowest energy that is looked at, so no onset is given. A clear window, in which it stays under 1 just above the plasmon, is looked for only where the plasmon lies under 5 eV.", "At 633 nm, by axis, ε is 7.9 + 37i across c and 12 + 19i along c. Depending on the polarisation, it reflects 61% across c and 48% along c, a contrast of 13 points.", "Between 0.5 and 5 eV, a small sphere of it in water absorbs with its most prominent peak at 0.76 eV, where its cross-section for each volume is 8.4 μm² per μm³ and ε is −1.6 + 8.4i for the polarisation that absorbs most. By 5 eV that cross-section has risen further, to 102. The sphere's plasmon needs ε₁ near −3.5 and a small ε₂.", "From 2.11 eV to 2.43 eV, ε₁ is negative for one polarisation and positive for another, and that is the widest of several such stretches. But to count as hyperbolic it has to be larger in size than ε₂ in both, and no such range is 0.05 eV wide. Within that stretch it comes nearest at 2.33 eV, where ε is −5.1 + 24i across c and 4.4 + 21i along c."]}, "run_times": {"this_property": ["r²SCAN single point with independent-particle optics (7 atoms, 392 k-points, 100 bands, k·p interpolation between the k-points): 84 s on 4 vCPUs (Intel Xeon)."]}}